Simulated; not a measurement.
{"formula": "CuAlI2Cl2", "space_group": "C2", "property": "electric field gradients and quadrupole couplings", "method": {"name": "r²SCAN+rVV10", "program": "dft", "known_error": "In our tests on 74 crystals, 83 quadrupole couplings of various elements lay typically 10% from the measured ones, and within 25% four times in five, though small ones can be far off."}, "notes": ["The gradients are for atoms at rest. Vzz is the tensor's principal value of largest size. A coupling is the size of eQVzz/h, for the isotope's tabulated quadrupole moment Q (Stone, IAEA, INDC(NDS)-0833, 2021).", "Spin–orbit coupling is left out, which can move the gradients at and beside I. In our tests it moved some heavy elements' by next to nothing, and Bi's in Bi₂Se₃ by over half.", "The remaining notes are on the crystal's structure and ground state.", "r²SCAN binds monovalent Cu in halides too weakly against divalent Cu and the metal, by 0.3 to 0.5 eV for each Cu atom in our tests against measurement. So it makes the real CuCl, CuBr and CuI unstable, and halides with less Cu too stable.", "r²SCAN+rVV10 puts Cu's and Ag's filled d levels too high, so such a compound's gap is typically 1 to 2 eV too narrow, and can close."], "caution": "Some of these results are doubtful; see the notes after them.", "structure": {"cell": {"a": 8.417, "b": 10.485, "c": 5.747, "beta": 133.58}, "sites": [["Cu", "2a", 0, 0, 0], ["Al", "2b", 0, 0.2363, 0.5], ["I", "4c", 0.2449, 0.3712, 1.0067], ["Cl", "4c", 0.2028, 0.123, 0.4744]], "relaxed_in": "r²SCAN+rVV10", "starting_structure": "a calculated one from the Open Quantum Materials Database"}, "values": {"sites": {"Cu": {"Vzz_1e21_V_per_m2": 1.05, "asymmetry": 0.86, "Vzz_axis": "at 36° to its shortest bond (to Cl)", "isotope": "63Cu", "quadrupole_coupling_size_MHz": 5.56, "highest_NQR_line_MHz": 3.1}, "Al": {"Vzz_1e21_V_per_m2": -0.52, "asymmetry": 0.04, "isotope": "27Al", "quadrupole_coupling_size_MHz": 1.85, "highest_NQR_line_MHz": 0.556}, "I": {"Vzz_1e21_V_per_m2": 39.5, "asymmetry": 0.78, "isotope": "127I", "quadrupole_coupling_size_MHz": 657, "highest_NQR_line_MHz": 180}, "Cl": {"Vzz_1e21_V_per_m2": 11.8, "asymmetry": 0.67, "isotope": "35Cl", "quadrupole_coupling_size_MHz": 23.3, "highest_NQR_line_MHz": 12.5}}}, "ground_state": {"method": "r²SCAN+rVV10", "program": "dft", "energy_above_hull_meV_per_atom": 69, "magnetic_order": "none"}, "notes_on_the_results": {"notes": ["By Löwdin's projections, Cu's d orbitals hold 9.91 electrons, and dxy + dx²−y² − (dxz + dyz)/2 − dz² is +0.01, with z along the axis of Vzz. These counts move charge from anions to cations, so they compare only between sites with like neighbours, and to about 0.03 electron. A positive imbalance makes Vzz more positive, but uneven p orbitals, which aren't counted, often outweigh it.", "Where the asymmetry is near 1, Vzz's sign and axis say little."]}, "run_times": {"this_property": ["r²SCAN+rVV10 single point with electric field gradients (6 atoms, 224 k-points): 40 s on 4 vCPUs (Intel Xeon).", "r²SCAN+rVV10 single point (6 atoms, 224 k-points): 47 s on 4 vCPUs (Intel Xeon).", "Together these used 5.8 vCPU-minutes."]}}